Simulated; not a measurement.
{"formula": "Al2W3O12", "space_group": "Pbcn", "property": "the elastic constants, and the bulk, shear and Young's moduli", "method": {"name": "small strains, starting from the crystal as relaxed in MS2", "program": "VASP 6.6.1", "run_in": "MS2", "as_run": ["VASP strained the relaxed crystal, in MS2."], "by_quantity": ["bulk modulus: MS2, Hill's mean"], "in_general": "The cell is strained slightly along each independent direction, its atoms are relaxed, and the elastic constants are read from the stresses, in the ground state's own method and magnetic order. The moduli are Hill's means for a dense polycrystal at 0 K. They say how a perfect crystal gives at first, and nothing of when it yields or breaks. Our DFT code, VASP or ABINIT gives the forces and stresses, and our own scripts fit the constants to them. Outside our DFT code they also relax the atoms, and they correct VASP's stress for its cutoff."}, "notes": ["VASP strained the relaxed crystal, in MS2."], "structure": {"cell": {"a": 12.634, "b": 9.074, "c": 9.162}, "sites": [["Al", "8d", 0.1192, 0.2503, 0.0341], ["W", "4c", 0, 0.524, 0.25], ["W", "8d", 0.1446, 0.1041, 0.381], ["O", "8d", 0.0212, 0.1834, 0.4278], ["O", "8d", 0.0654, 0.3646, 0.8803], ["O", "8d", 0.0957, 0.4105, 0.1634], ["O", "8d", 0.1388, 0.0893, 0.9084], ["O", "8d", 0.1692, 0.1373, 0.1929], ["O", "8d", 0.2447, 0.1829, 0.4919]], "relaxed_in": "MS2", "starting_structure": "a calculated one from the Materials Project"}, "values": {"bulk_modulus_in_GPa": 55, "shear_modulus_in_GPa": 42, "Young's_modulus_in_GPa": 100}, "notes_on_the_results": {"notes": ["Elastic constants in GPa (atoms relaxed under strains of about 1%, x along a and y in the plane of a and b): C₁₁ = 86.8, C₁₂ = 16.7, C₁₃ = 13.9, C₂₂ = 142, C₂₃ = 47.8, C₃₃ = 133, C₄₄ = 52.2, C₅₅ = 34.5, C₆₆ = 33.1.", "A polycrystal, by Hill's mean: bulk modulus 55.0 GPa, shear modulus 41.8 GPa, Young's modulus 100 GPa, Poisson's ratio 0.20."]}, "run_times": {"this_calculation": ["The learned potential PET-OMat, finite-difference Hessian to precondition DFT's relaxation, 7 runs (68 atoms): 18 to 21 s each on 4 vCPUs, summing to 2.3 min.", "VASP, MS2 relaxation in a fixed cell for the elastic constants, 7 runs (68 atoms, 24 k-points): from 51 min (5 steps) to 4.4 h (10 steps) on 32 vCPUs (AMD EPYC), summing to 17 h.", "Together these used 538 vCPU-hours."]}}